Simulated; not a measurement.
{"formula": "Au2AgIn", "space_group": "I4/mmm", "property": "Bader charges", "method": {"name": "r²SCAN, with Bader's analysis of the density", "program": "our DFT code", "known_error": "In our tests on over 100 crystals, our DFT code's and VASP's mean charges of an element differed by 0.01 e in the median, and by about 0.3 e at most, in perchlorates, where our DFT code's match a calculation with all the electrons."}, "notes": ["A Bader charge is not an oxidation state: in a salt it's usually smaller, and in an alloy it also counts how the atoms share the space.", "Our own script averages the atoms' charges, and gives any maximum of the density on a bond between two like atoms of a non-metal or metalloid to those atoms.", "Electrons between the atoms, as in an electride, count as an atom's unless the density has a maximum there.", "The values leave out spin–orbit coupling."], "values": {"mean_charges_e": {"Au": -0.48, "Ag": 0.15, "In": 0.82}, "mean_basin_volumes_Å3": {"Au": 20.6, "Ag": 16.4, "In": 16.1}}, "structure": {"cell": {"a": 4.417, "c": 7.552}, "sites": [["Au", "4d", 0, 0.5, 0.25], ["Ag", "2a", 0, 0, 0], ["In", "2b", 0, 0, 0.5]], "relaxed_in": "r²SCAN", "starting_structure": "a calculated one from the Alexandria database"}, "ground_state": {"method": "r²SCAN", "program": "our DFT code", "energy_above_hull_meV_per_atom": 33, "magnetic_order": "none"}, "notes_on_the_results": {"notes": ["The remaining notes are on the crystal's structure and ground state.", "Another structure of this formula, one from Alexandria in space group Pmmn, lies 9 meV per atom below the crystal."]}, "run_times": {"this_property": ["Our DFT code, r²SCAN single point with Bader charges (4 atoms, 15×15×15 k-mesh): 19 s on 4 vCPUs (AMD EPYC)."]}}